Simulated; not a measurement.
{"formula": "RbTbMo2O8", "space_group": "P-3m1", "property": "band gap", "method": {"name": "HSE06, without phonons or spin–orbit coupling", "program": "our DFT code"}, "notes": ["Real 4f levels can lie within the gap, and absorb light below it.", "The remaining notes are on the crystal's structure and ground state.", "Tb is calculated as trivalent, with its 4f electrons held in the core, so their moment and levels are left out. Its PAW file is pslibrary's, regenerated with an added f projector that was set by agreement with VASP."], "caution": "The crystal's structure or ground state is in some doubt; see the notes after the results.", "structure": {"cell": {"a": 5.986, "c": 7.722}, "sites": [["Rb", "1a", 0, 0, 0], ["Tb", "1b", 0, 0, 0.5], ["Mo", "2d", "1/3", "2/3", 0.244], ["O", "2d", "1/3", "2/3", 0.0212], ["O", "6i", 0.1707, 0.8293, 0.3187]], "relaxed_in": "r²SCAN", "starting_structure": "a calculated one from the Open Quantum Materials Database"}, "values": {"band_gap_eV": 5.55, "gap_type": "indirect, but nearly direct", "valence_top_at": "M", "conduction_bottom_at": "Γ", "least_direct_gap_eV": 5.57, "least_direct_gap_at": "Γ"}, "ground_state": {"method": "r²SCAN", "program": "our DFT code", "energy_above_hull_meV_per_atom": 25, "band_gap_eV": 4.48, "magnetic_order_without_4f_moments": "none"}, "notes_on_the_results": {"notes": ["The remaining notes are on the crystal's structure and ground state.", "The crystal lies 25 meV per atom above another structure of this formula, one built by analogy with a form of RbPrMo₂O₈, in space group P4/nnc.", "Tb's filled 4f level can really lie above the anions' bands, and narrow the gap greatly. Tb₂O₃'s measured optical gap is 3.8 eV (quoted by Gillen et al., arXiv:1208.0503), while in our test HSE06 gave 5.1 with Tb's 4f shell frozen."], "on_the_method": {"known_error": "In our tests on 35 oxides of early transition metals to which it gave over 4 eV, HSE06's gap was always wider than the measured one, mostly an edge of absorption, by 1.0 eV on average."}}, "run_times": {"this_property": ["Our DFT code, HSE06 single point with band energies (12 atoms, 36 k-points, bands at 3 k-points): 1.7 min on 16 vCPUs (Intel Xeon)."]}}